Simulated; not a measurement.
{"formula": "MgGeSb2", "space_group": "I-42d", "property": "Bader charges", "method": {"name": "r²SCAN+rVV10, with Bader's analysis of the density", "program": "our DFT code", "known_error": "In our tests on over 100 crystals, our DFT code's and VASP's mean charges of an element differed by 0.01 e in the median, and by about 0.3 e at most, in perchlorates, where our DFT code's match a calculation with all the electrons."}, "notes": ["A Bader charge is not an oxidation state: in a salt it's usually smaller, and in an alloy it also counts how the atoms share the space.", "Our own script averages the atoms' charges, and gives any maximum of the density on a bond between two like atoms of a non-metal or metalloid to those atoms.", "The values leave out spin–orbit coupling.", "The remaining notes are on the crystal's structure and ground state.", "Without spin–orbit coupling, a narrow gap in r²SCAN+rVV10 of a compound of Sb, Te, Hg or Tl can be too wide as well as too narrow.", "With spin–orbit coupling a gap in r²SCAN+rVV10 is usually too narrow, so it needn't be nearer the real one than the gap without."], "values": {"mean_charges_e": {"Mg": 1.53, "Ge": 0.03, "Sb": -0.78}, "mean_basin_volumes_Å3": {"Mg": 8.2, "Ge": 24.5, "Sb": 45.7}}, "structure": {"cell": {"a": 6.41, "c": 12.089}, "sites": [["Mg", "4a", 0, 0, 0], ["Ge", "4b", 0, 0, 0.5], ["Sb", "8d", 0.2717, 0.25, 0.125]], "relaxed_in": "r²SCAN+rVV10", "starting_structure": "a calculated one from the Alexandria database"}, "ground_state": {"method": "r²SCAN+rVV10", "program": "our DFT code", "energy_above_hull_meV_per_atom": 94, "magnetic_order": "none"}, "run_times": {"this_property": ["Our DFT code, r²SCAN+rVV10 single point with Bader charges (8 atoms, 147 k-points): 29 s on 4 vCPUs (AMD EPYC)."]}}